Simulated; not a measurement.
{"formula": "Sr2Pt3AuBi4", "space_group": "P-4m2", "property": "optical response and colour of a metal", "method": {"name": "r²SCAN+rVV10", "program": "dft", "known_error": "In our tests on 21 metals, its reflectance near 633 nm missed the measured one by 4 percentage points in the median, but by 19 to 28 in copper, TiN and AuAl₂, and in an earlier test by 38 in VN."}, "notes": ["The spectrum is that of independent particles, without local fields or spin–orbit coupling. The free electrons' damping isn't calculated, but taken as 0.1 eV. The transitions between bands are smeared by 0.1 eV, and their lifetimes, which would smooth peaks and dips, are left out.", "A reflectance is a flat surface's at normal incidence, and the colour is that of its mirror reflection in daylight. They and ε are means over polarisations. The film is free-standing and has that mean ε, and the sunlight is AM1.5G. The sphere is far smaller than the wavelength, and a value for a range is a mean over photon energy.", "The lowest plasmon is taken as the first energy at which ε₁ rises through zero with an ε₂ under 2, or under 5 if that zero is sharp. The strongest peak of energy loss can lie far higher. Over 8 eV ε₁ often grazes zero, so the plasmon can be many eV wide, and another zero could have counted. Its energy hasn't been tested against measurement."], "values": {"unscreened_plasma_energy_of_free_electrons_eV": 3.86, "least_unscreened_plasma_energy_over_polarisations_eV": 2.74, "polarisation_of_plasmon_and_onset": "across c", "lowest_plasmon_eV": 11.69, "interband_onset_eV": null, "reflectance_percent": {"450 nm": 43, "550 nm": 50, "633 nm": 56, "650 nm": 56}, "permittivity_at_633_nm": {"ε1": -3.8, "ε2": 17}, "interband_ε2": {"0.5 eV": 51, "0.75 eV": 47, "1 eV": 27, "1.25 eV": 24, "1.5 eV": 21, "2 eV": 16, "3 eV": 11, "5 eV": 7.9}, "plasmonic_quality_−ε1/ε2_at_633_nm": 0.23, "colour_CIELAB": {"L*": 76, "a*": 4, "b*": 8, "C*": 9}, "sunlight_absorbed_by_an_opaque_piece_percent": 43, "daylight_through_a_10_nm_film_percent": 34, "width_of_hyperbolic_range_eV": 0.0, "absorption_of_a_small_sphere_in_water_um2_per_um3": {"400 to 700 nm": 20, "700 to 1350 nm": 6.3}, "mean_interband_ε2_from_800_to_2500_nm": 33}, "structure": {"cell": {"a": 4.859, "c": 10.925}, "sites": [["Sr", "2g", 0, 0.5, 0.2351], ["Pt", "1a", 0, 0, 0], ["Pt", "2g", 0, 0.5, 0.6236], ["Au", "1b", 0.5, 0.5, 0], ["Bi", "1c", 0.5, 0.5, 0.5], ["Bi", "1d", 0, 0, 0.5], ["Bi", "2g", 0, 0.5, 0.8687]], "relaxed_in": "r²SCAN+rVV10", "starting_structure": "a calculated one from the Alexandria database"}, "ground_state": {"method": "r²SCAN+rVV10", "program": "dft", "energy_above_hull_meV_per_atom": 64, "magnetic_order": "none"}, "notes_on_the_results": {"notes": ["The free electrons' plasma energy is 3.86 eV (4.3 across c and 2.7 along c). The plasmon is given for light polarised across c, where the crystal conducts best. That polarisation's ε₁ first rises through zero at 2.66 eV, but with an ε₂ of 11 that is too damped to count as a plasmon. The lowest zero that is sharp, or has little loss, is the plasmon at 11.69 eV.", "For light polarised across c, the ε₂ of the transitions between bands is already over 1 at 0.3 eV, the lowest energy that is looked at, so no onset is given. A clear window, in which it stays under 1 just above the plasmon, is looked for only where the plasmon lies under 5 eV.", "At 633 nm, depending on the polarisation, it reflects 57% across c and 54% along c, a contrast of 3 points.", "The absorption of a small sphere of it in water has no strong, clear peak between 0.5 and 5 eV, but rises to 62 μm² per μm³ by 5 eV. The sphere's plasmon needs ε₁ near −3.5 and a small ε₂.", "From 2.79 eV to 3.37 eV, ε₁ is negative for one polarisation and positive for another, and that is the widest of several such stretches. But to count as hyperbolic it has to be larger in size than ε₂ in both, and no such range is 0.05 eV wide. Within that stretch it comes nearest at 3.08 eV, where ε is −1.2 + 10i across c and 1.3 + 11i along c."]}, "run_times": {"this_property": ["r²SCAN+rVV10 single point with independent-particle optics (10 atoms, 256 k-points, 128-point k-mesh for the optics, 175 bands, k·p interpolation between the k-points): 2.4 min on 4 vCPUs (AMD EPYC)."]}}